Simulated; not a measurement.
{"formula": "TaFe3Ni12", "space_group": "P4/mmm", "property": "magnetic ground state among collinear orders", "method": {"name": "r²SCAN", "program": "dft", "known_error": "On metals of V to Ni other than oxides and halides in our tests, it told rightly whether a magnet has a net moment or is an antiferromagnet in 82 of 96, made strong magnets' net moments 14% too large on average, and gave moments to 13 of 22 that have no magnetic order. Its competing phases and elements may have used any of our builds. Put on one zero, their energies agreed within 0.13 meV per atom in nine of ten, but about one magnetic run in fifty ended in another state."}, "notes": ["The moments are spins alone, and a site's is that within a sphere whose radius is about 0.4 of its atom's shortest bond.", "A label such as Fe1 counts that element's sites, in the structure's order.", "The values with spin–orbit coupling rest on a further run, with no atom moved and the spins started along c. All the others leave it out.", "r²SCAN puts the magnetic metals Cr, Fe and Co too low in energy beside many of their compounds, so one that has been made can seem unstable, most of all where that element is among its competing phases.", "Plain r²SCAN's moments in the antiferromagnetic metals that we tested were about right where the measured ones are large, but 1 to 2 μB too high where those are about 2 μB or less. Plain r²SCAN also gives moments, small or large, to many metals that have no magnetic order."], "caution": "Some of these results are doubtful; see the notes after them.", "values": {"magnetic_order": "antiferromagnetic", "kind_of_order_is_decided_in_this_method": false, "net_moment_μB_per_formula_unit": 0.0, "site_moments_μB": {"Fe1": [3.24, -3.24], "Fe2": [3.27, -3.27], "Ni2": [0.75, -0.75], "Ni3": [0.74, -0.74], "Ni4": [0.42, -0.42], "Ni5": [0.8, -0.8]}, "with_spin_orbit": {"sizes_of_spin_moments_μB": {"Fe": 3.25, "Ni": {"from": 0.0, "to": 0.8}}}, "without_it_on_the_same_k_points": {"sizes_of_spin_moments_μB": {"Fe": 3.26, "Ni": {"from": 0.0, "to": 0.8}}}, "list_of_orders": [{"order": "the ground state's order (spins opposed in none of the Fe1–Fe2 pairs at 3.45 Å, none of the Fe1–Fe1 pairs at 3.55 Å and all of the Fe2–Fe2 pairs at 7.26 Å)", "energy_meV_per_magnetic_atom": -1.7}, {"order": "parallel spins", "energy_meV_per_magnetic_atom": 0}, {"order": "spins opposed in half of the Fe1–Fe2 pairs at 3.45 Å, none of the Fe1–Fe1 pairs at 3.55 Å and all of the Fe2–Fe2 pairs at 7.26 Å", "energy_meV_per_magnetic_atom": 36}, {"order": "spins opposed in all of the Fe1–Fe2 pairs at 3.45 Å, none of the Fe1–Fe1 pairs at 3.55 Å and all of the Fe2–Fe2 pairs at 7.26 Å", "energy_meV_per_magnetic_atom": 72}]}, "structure": {"cell": {"a": 3.552, "c": 14.147}, "sites": [["Ta", "1a", 0, 0, 0], ["Fe", "1b", 0, 0, 0.5], ["Fe", "2g", 0, 0, 0.2565], ["Ni", "1c", 0.5, 0.5, 0], ["Ni", "1d", 0.5, 0.5, 0.5], ["Ni", "2h", 0.5, 0.5, 0.2534], ["Ni", "4i", 0, 0.5, 0.1304], ["Ni", "4i", 0, 0.5, 0.3771]], "relaxed_in": "r²SCAN", "starting_structure": "a calculated one from the Alexandria database"}, "ground_state": {"method": "r²SCAN", "program": "dft", "energy_above_hull_meV_per_atom": 20}, "notes_on_the_results": {"notes": ["By their coarse meshes of k-points, the list's energies can be several meV off.", "The magnetic order is undecided, since the lowest states are too close to rank with confidence. One of them has a net moment of 15.8 μB per formula unit, and the values are for another. Spins are parallel out to 7.10 Å, and opposed in all of the Ni3–Ni3 pairs at 7.17 Å and in all of the Fe2–Fe2 pairs at 7.26 Å. That leaves out the Ni atoms with smaller moments.", "This is the lowest state found from 17 collinear starts. The list's distances and energies, per magnetic atom, are from rougher runs with fewer k-points, on the structure relaxed from parallel spins. With the full k-points, and relaxed only where that promised a gain, this state lies 1.5 meV per magnetic atom below parallel spins. Relaxing this order promised next to no gain, so its structure is the one to which the parallel start relaxed. The list leaves out further states, from +48 up. The atoms that count as magnetic here are all of the Fe and 7/12 of the Ni."]}}